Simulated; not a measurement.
{"formula": "Na5InI6", "space_group": "C2/m", "property": "Bader charges", "method": {"name": "r²SCAN+rVV10, with Bader's analysis of the density", "program": "our DFT code", "known_error": "In our tests on over 100 crystals, our DFT code's and VASP's mean charges of an element differed by 0.01 e in the median, and by about 0.3 e at most, in perchlorates, where our DFT code's match a calculation with all the electrons."}, "notes": ["A Bader charge is not an oxidation state: in a salt it's usually smaller, and in an alloy it also counts how the atoms share the space.", "Our own script averages the atoms' charges, and gives any maximum of the density on a bond between two like atoms of a non-metal or metalloid to those atoms.", "The values leave out spin–orbit coupling.", "The remaining notes are on the crystal's structure and ground state.", "The gap of a halide in r²SCAN+rVV10 is typically 25 to 35% too narrow, by our tests."], "values": {"mean_charges_e": {"Na": 0.87, "In": 0.62, "I": -0.83}, "mean_basin_volumes_Å3": {"Na": 10.4, "In": 30.3, "I": 55.0}}, "structure": {"cell": {"a": 7.974, "b": 13.802, "c": 7.952, "beta": 109.59}, "sites": [["Na", "2a", 0, 0, 0], ["Na", "4g", 0, 0.3382, 0], ["Na", "4h", 0, 0.1681, 0.5], ["In", "2d", 0, 0.5, 0.5], ["I", "4i", 0.238, 0, 0.7589], ["I", "8j", 0.2394, 0.1743, 0.2426]], "relaxed_in": "r²SCAN+rVV10", "starting_structure": "a calculated one from the Alexandria database"}, "ground_state": {"method": "r²SCAN+rVV10", "program": "our DFT code", "energy_above_hull_meV_per_atom": 22, "magnetic_order": "none"}, "run_times": {"this_property": ["Our DFT code, r²SCAN+rVV10 single point with Bader charges (12 atoms, 96 k-points): 25 s on 16 vCPUs (Intel Xeon)."]}}